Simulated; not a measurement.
{"formula": "BaSrCrSnO6", "space_group": "F-43m", "property": "refractive index and optical absorption", "method": {"name": "r²SCAN+U by independent particles, moved to HSE06's gap, without excitons, local fields, phonons or spin–orbit coupling", "program": "dft", "known_error": "We have no test on magnets, and in our tests on 54 other crystals with direct gaps over 1.2 eV, it missed the refractive index measured below the gap by 3% on average."}, "notes": ["HSE06 can hold up moments and open a false gap in a compound that is really a metal, as many with one d electron or a mixed valence are.", "The onsets share the error of HSE06's gap. In our tests on 44 magnetic insulators of 3d metals, HSE06 missed the measured gap, mostly an edge of absorption, by 0.7 eV on average, and was usually too wide.", "Coordinates of k are in the reciprocal axes of the conventional cell.", "The remaining notes are on the crystal's structure and ground state.", "r²SCAN+U can choose the wrong magnetic order, or give one to a crystal that really has none."], "caution": "Some of these results are doubtful; see the notes after them.", "structure": {"cell": {"a": 7.972}, "sites": [["Ba", "4a", 0, 0, 0], ["Sr", "4b", 0.5, 0.5, 0.5], ["Cr", "4c", 0.25, 0.25, 0.25], ["Sn", "4d", 0.75, 0.75, 0.75], ["O", "24g", 0.0077, 0.25, 0.25]], "relaxed_in": "r²SCAN+U (U = 1 eV on Cr)", "starting_structure": "a calculated one from the Alexandria database"}, "values": {"refractive_index_at_long_wavelengths": 2.22, "electronic_permittivity": 4.91, "refractive_index_at_589_nm": 2.5, "abbe_number": null, "onset_of_direct_absorption_at_1_per_μm_eV": 2.29, "onset_above_band_gap_eV": 0.12, "onset_of_direct_absorption_at_10_per_μm_eV": 2.31, "direct_absorption_at_589_nm_per_μm": 0, "efficiency_of_an_ideal_solar_cell_0.5_μm_thick_by_direct_absorption_percent": 15.6}, "ground_state": {"method": "r²SCAN+U", "program": "dft", "energy_above_hull_meV_per_atom": 86, "magnetic_order": "ferromagnetic"}, "notes_on_the_results": {"notes": ["Every transition is moved up by 1.55 eV, which makes the least direct gap 2.29 eV, as in HSE06. The band gap in HSE06 is 2.17 eV, and without phonons nothing is absorbed between the two.", "The transition across r²SCAN+U's least direct gap, at a point near k = (0.68, 0.68, 0.06), is weak: its Kane energy 2|p|²/m is 0.05 eV, as a mean over polarisations. No transition at that point up to 3.0 eV higher has a mean Kane energy of 1 eV. But absorption is strong just above that gap, so the transition across the least direct gap doesn't describe the edge.", "The polarisations' onsets lie close together: their spread, from where one reaches 1 per μm to where all do, is 0.01 eV.", "Up to 9 eV, the mean ε₂, smoothed by 0.1 eV, has 5 peaks, of which the lowest in energy and the most prominent are 2.9 at 2.6 eV, 2.1 at 3.1 eV, 4.1 at 5.9 eV and 3.8 at 6.6 eV.", "The mean index rises by 0.2682 from 656 to 486 nm, for an Abbe number of 5.6, which doesn't count, since the crystal absorbs at or near those wavelengths.", "Sunlight (AM1.5G) offers 11.1 mA/cm² above the band gap of 2.17 eV, of which a film 500 nm thick on a mirror, with no reflection at its front, absorbs 9.1 by direct transitions. With only the radiative loss of a perfect absorber with that gap, a film's efficiency would be 15.6%. That is as uncertain as the absorption near the edge.", "The shift exceeds the gap that it corrects, so the strength of the absorption near the edge is uncertain. Where that absorption is strong, the index is uncertain too, even at long wavelengths. In a magnet one shift for all transitions is crude, and those within an ion's own shell, which colour many such crystals, are missing. Its magnetic order, with its orbitals, has less symmetry than the given structure, and so adds to any difference between polarisations. Domains, or warmth, would average that part out.", "The order of its spins splits polarisations that the given structure makes alike, so the spread of the onsets is unsure, and the birefringence may owe something to that order.", "The remaining notes are on the crystal's structure and ground state.", "In our tests on oxides of tetravalent or pentavalent Cr, so narrow a gap in r²SCAN with a U was typically a quarter of HSE06's. So it may be several times too narrow, though the only one that we could set against measurement was too wide."]}, "run_times": {"this_property": ["HSE06 single point with band energies (10 atoms, 4×4×4 k-mesh, bands at 1 k-point, spin-polarised): 20 s on 16 vCPUs (AMD EPYC).", "r²SCAN+U single point with independent-particle optics (10 atoms, 400 k-points, 87 bands, k·p interpolation between the k-points, spin-polarised): 1.7 min on 4 vCPUs (AMD EPYC).", "r²SCAN+U single point with independent-particle optics (10 atoms, 400 k-points, 1 k-point for the optics, 29 empty bands, spin-polarised): 75 s on 4 vCPUs (AMD EPYC).", "Together these used 17 vCPU-minutes."]}}